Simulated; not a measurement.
{"formula": "Ba6In2NF", "space_group": "Fm-3m", "property": "plasma frequency and Fermi velocity", "method": {"name": "r²SCAN+rVV10", "program": "The DFT code and BoltzTraP2 26.3.1", "known_error": "In our tests on 28 metals, its plasma frequencies missed the measured ones by 13% in the median and were mostly too high, most of all in the magnets Fe and FeSn, at 1.7 and 2.6 times the measured."}, "notes": ["BoltzTraP2 interpolated the bands from 364 irreducible k-points. The sums over the Fermi surface are at 300 K, without spin–orbit coupling. The plasma frequency is Drude's, unscreened. All electrons are taken to have one mean free path λ, which isn't calculated. Correlations that make electrons heavier are left out.", "These are the figures of the magnetic order that is given, and can change much with that order."], "caution": "The crystal's structure or ground state is in some doubt; see the notes after the results.", "structure": {"cell": {"a": 11.085}, "sites": [["Ba", "24e", 0.2418, 0, 0], ["In", "8c", 0.25, 0.25, 0.25], ["N", "4a", 0, 0, 0], ["F", "4b", 0.5, 0.5, 0.5]], "relaxed_in": "r²SCAN+rVV10", "starting_structure": "a calculated one from the Materials Project"}, "values": {"plasma_frequency_eV": 2.27, "rms_fermi_velocity_1e5_m_per_s": 3.4, "resistivity_times_mean_free_path_1e-16_ohm_m2": 34.5, "spin_polarisation_of_current_percent": -62}, "ground_state": {"method": "r²SCAN+rVV10", "program": "dft", "energy_above_hull_meV_per_atom": 0, "magnetic_order": "ferromagnetic"}, "notes_on_the_results": {"notes": ["The mean plasma frequency is 0.99 eV for the majority spin and 2.05 eV for the minority spin, which add in squares. In these sums the two spins have 0.14 and 0.44 states per eV and atom, with root-mean-square velocities of 2.96 and 3.54 × 10⁵ m/s. With one relaxation time, the current's spin polarisation is 62%, in favour of the minority spin.", "The remaining notes are on the crystal's structure and ground state.", "DFT often gives a metal weak moments that the real one lacks, so this one's may not be real."]}, "run_times": {"this_property": ["r²SCAN+rVV10 single point with band energies, 9 runs (10 atoms, 7×7×7 k-mesh, spin-polarised): from 11 s (bands at 16 k-points) to 43 s (bands at 364 k-points) on 16 vCPUs (AMD EPYC), summing to 4.2 min.", "BoltzTraP2, band interpolation and Boltzmann transport, 5 runs (10 atoms, 15 bands): from 4 s (16 irreducible k-points) to 7 s (364 irreducible k-points) on 4 vCPUs (Intel Xeon), summing to 24 s.", "Together these used 69 vCPU-minutes."]}}